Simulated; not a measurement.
{"series": "Capture at the (+3/+2) level of O_i in α-Al₂O₃, alone and with a neighbouring defect", "what_changes": "the neighbour", "about": "These values are gathered from the members' own records, and the series may have further members that aren't given here. A pair of members is compared in the methods that have both. The methods disagree on it if two put it in opposite orders, each by more than any stated margin, and it's otherwise too close to tell if one is within that margin. Signs are counted likewise. A percentage is null where the mean size is within the margin. Agreement between methods doesn't show that they're right.", "quantities": [{"quantity": "the level above the valence band, in eV", "methods_and_checks": ["DFT, in supercells of 120 to 224 sites, with the screened hybrid HSE06, r²SCAN with 1/ε∞ of exact exchange (DD-r²SCAN), the middle-range hybrid HISS and plain r²SCAN. Each has its own band edges and its own curves, along the line between the two charges' minima. A small v is a vacancy. HSE06's levels passed their lab check, missing 55 measured ones, mostly in Si, Ge and GaN, by 0.13 eV on average (10% of the gap), while HISS's and r²SCAN's failed it. HSE06's differences within a host missed by 0.14 eV, nearly their own mean size, its only three in oxides were about 0.4 eV too shallow, and no gate oxide or silicon nitride was checked."], "members": [{"member": "H_i–O_i", "note": "Its own record has further notes. It's outside the gap in r²SCAN. The search for starts, in HSE06 or r²SCAN, met a state well under its own lowest H_i–O_i(+3), at this charge or another, in which the host had rearranged further or another defect had formed. That state wasn't taken as a start.", "HSE06": 0.07, "DD-r²SCAN": 0.94, "HISS": 0.66, "r²SCAN": -0.97}, {"member": "C_Al–O_i", "note": "Its own record has further notes. It's outside the gap in r²SCAN. The search for starts, in HSE06 or r²SCAN, met a state well under its own lowest C_Al–O_i(+3), at this charge or another, in which the host had rearranged further or another defect had formed. That state wasn't taken as a start.", "HSE06": 0.53, "DD-r²SCAN": 1.54, "HISS": 0.99, "r²SCAN": -0.11}], "agreement": {"margin": 0.03, "all methods": {"on_each_member's_sign": {"agree": 0, "disagree": 2}, "on_each_pair's_order": {"agree": 1, "disagree": 0}}, "DD-r²SCAN against HSE06": {"on_each_member's_sign": {"agree": 2, "disagree": 0}, "on_each_pair's_order": {"agree": 1, "disagree": 0}, "mean_difference": 0.94, "mean_absolute_difference_as_percent_of_the_mean_size": 313.3, "mean_absolute_difference_in_changes_between_members_as_percent_of_their_mean_size": 30.4}, "HISS against HSE06": {"on_each_member's_sign": {"agree": 2, "disagree": 0}, "on_each_pair's_order": {"agree": 1, "disagree": 0}, "mean_difference": 0.525, "mean_absolute_difference_as_percent_of_the_mean_size": 175.0, "mean_absolute_difference_in_changes_between_members_as_percent_of_their_mean_size": 28.3}, "r²SCAN against HSE06": {"on_each_member's_sign": {"agree": 0, "disagree": 2}, "on_each_pair's_order": {"agree": 1, "disagree": 0}, "mean_difference": -0.84, "mean_absolute_difference_as_percent_of_the_mean_size": 280.0, "mean_absolute_difference_in_changes_between_members_as_percent_of_their_mean_size": 87.0}}}, {"quantity": "the mean of the two charges' relaxation energies, in eV", "methods_and_checks": ["DFT, in supercells of 120 to 224 sites, with the screened hybrid HSE06, r²SCAN with 1/ε∞ of exact exchange (DD-r²SCAN), the middle-range hybrid HISS and plain r²SCAN. Each has its own band edges and its own curves, along the line between the two charges' minima. A small v is a vacancy. These missed their lab check: 20 in HSE06, mostly in GaN, were too large by 0.17 eV on average (53% of their mean), as an offset and not a factor, though changes within a host were good to 28%."], "members": [{"member": "H_i–O_i", "note": "Its own record has further notes. HSE06's rests on an extended curve.", "HSE06": 3.35, "DD-r²SCAN": 3.82, "HISS": 3.99}, {"member": "C_Al–O_i", "note": "Its own record has further notes. HSE06's and r²SCAN's rest on an extended curve.", "HSE06": 1.55, "DD-r²SCAN": 1.83, "HISS": 1.82}]}, {"quantity": "the classical barrier to capturing a hole, in eV, where the level is in the gap and the curves give one under 2.5", "methods_and_checks": ["DFT, in supercells of 120 to 224 sites, with the screened hybrid HSE06, r²SCAN with 1/ε∞ of exact exchange (DD-r²SCAN), the middle-range hybrid HISS and plain r²SCAN. Each has its own band edges and its own curves, along the line between the two charges' minima. A small v is a vacancy. These missed their lab check: half of 16 in HSE06 were 0.12 to 2.3 eV where the measured activation energy is under 0.09, so a high one doesn't show that the real capture is slow."], "members": [{"member": "H_i–O_i", "note": "Its own record has further notes."}, {"member": "C_Al–O_i", "note": "Its own record has further notes.", "DD-r²SCAN": 0.01, "HISS": 0.09}]}]}